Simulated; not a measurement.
{"formula": "Y3Rh3Ga8", "space_group": "Immm", "property": "electron–phonon coupling and superconductivity", "method": {"name": "Harmonic phonons and their coupling to the electrons by linear response in r²SCAN, without spin–orbit coupling, and then the isotropic Eliashberg equations, with an assumed μ* of 0.13, the conventional value (arXiv:cond-mat/9604124), which we take at the phonons' root mean square energy", "program": "dft", "known_error": "In our tests on 39 superconductors it gave 0.3 to 5.5 times the measured transition temperature, and typically 1.3 times, on 20 its λ was typically 1.5 times the value inferred from experiment, and a few metals that hardly superconduct, or don't, got transitions of up to 12 K."}, "notes": ["The mesh of phonons stands for a supercell 12 Å wide. The electrons' smearing of 0.4 eV, with which the phonons were calculated, can hide a weak charge-density wave. For the sums over the Fermi surface, the phonons and their coupling were interpolated onto a much denser mesh.", "Our own script gets the gap at 0 K, which is Δ and not 2Δ, from the isotropic transition by Mitrović's fit, the coherence length from that gap, and the penetration depth from λ and the plasma energy, as means over directions for a crystal without defects."], "caution": "Some of these results are doubtful; see the notes after them.", "values": {"electron_phonon_coupling_lambda": 0.56, "lambda_by_the_element_that_moves": {"Y": 0.14, "Rh": 0.13, "Ga": 0.29}, "three_lowest_branches_share_of_lambda_percent": 15, "most_strongly_coupled_share_of_the_zone_that_gives_half_of_lambda_percent": 39, "superconducting_temperature_K": 1.8, "superconducting_temperature_at_other_mu_star_K": {"0.10": 2.9, "0.16": 1.1}, "superconducting_temperature_anisotropic_K": 2.0, "superconducting_temperature_by_mcmillans_formula_K": 2.0, "superconducting_temperature_by_allen_and_dynes_formula_K": 2.1, "superconducting_gap_meV": 0.28, "gap_spread_percent": 37, "london_penetration_depth_nm": 79, "coherence_length_nm": 170, "sommerfeld_coefficient_with_phonon_enhancement_mJ_per_K2_per_mol_of_formula_units": 28, "states_of_both_spins_at_fermi_level_per_eV_per_atom": 0.54, "plasma_energy_eV": 3.1, "root_mean_square_fermi_speed_1e6_m_per_s": 0.35, "coupling_weighted_logarithmic_mean_phonon_energy_meV": 14, "coupling_weighted_root_mean_square_phonon_energy_meV": 17, "lambda_times_mean_square_phonon_energy_meV2": 150, "phonon_energy_below_which_half_of_lambda_lies_meV": 14, "highest_phonon_energy_meV": 32}, "structure": {"cell": {"a": 4.171, "b": 9.724, "c": 12.303}, "sites": [["Y", "2a", 0, 0, 0], ["Y", "4i", 0, 0, 0.3285], ["Rh", "2d", 0.5, 0, 0.5], ["Rh", "4h", 0, 0.2236, 0.5], ["Ga", "8l", 0, 0.2832, 0.122], ["Ga", "8l", 0, 0.3688, 0.3297]], "relaxed_in": "r²SCAN", "starting_structure": "a calculated one from the Materials Project"}, "ground_state": {"method": "r²SCAN", "program": "dft", "energy_above_hull_meV_per_atom": 43, "magnetic_order": "none"}, "notes_on_the_results": {"notes": ["The density of states is averaged over much less than 0.1 eV, and a mean over that range differs from it.", "The anisotropic transition temperature is from equations that let the gap vary over the Fermi surface, and follow the density of states away from the Fermi level. At a quarter of that temperature, the middle 90% of the states at the Fermi level have gaps of 0.24 to 0.36 meV, a spread of 37% of their mean.", "With an eighth of the points on the mesh for the Fermi surface, λ comes out within 1%, and the transition within 0.1 K. The full mesh's density of states is within 3% of the converged one. The phonons' own mesh wasn't refined. The phonons were calculated directly at none of the wavevectors that would double the primitive cell, so an instability there could be missed."]}, "run_times": {"this_property": ["r²SCAN single point (14 atoms, 40 k-points): 8 s on 4 vCPUs (AMD EPYC).", "r²SCAN single point (14 atoms, 375 k-points): 9 s on 16 vCPUs (AMD EPYC).", "r²SCAN relaxation (14 atoms, 160 k-points, 3 steps): 10 s on 16 vCPUs (AMD EPYC).", "r²SCAN DFPT electron–phonon coupling with its ground state, Boltzmann resistivity and Eliashberg equations (14 atoms, 243 k-points, 9-point q-mesh, 4,608-point fine k- and q-mesh): 2.4 h on 60 vCPUs (Intel Xeon).", "Together these used 144 vCPU-hours."]}}